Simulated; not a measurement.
{"material": "amorphous Si₆₁Ca₁₅Mg₁₃B₁₁ oxynitride with 45% N", "nominal_atomic_percent": {"B": 4.66, "Ca": 6.36, "Mg": 5.51, "N": 25.93, "O": 31.69, "Si": 25.86}, "how_its_cells_were_made": "The learned potential PET-MAD-S 1.6 cooled 6 melts of about 100 atoms (starting temperature 3600 to 4300 K) at 99 to 120 K/ps, with its pressure corrected to DFT's, to 45% of their starting temperature, and then to 300 K in a few ps. VASP, in r²SCAN+rVV10 without spin, then relaxed each glass's atoms and volume at 0 K. Springs kept the hot anions from pairing. So fast a quench leaves more disorder than a real glass has, and the composition may really crystallise or unmix.", "caution": "Some of these results are doubtful; see the notes after them.", "cell": "Number 2 of 6. One cell's values scatter about the glass's.", "atoms_in_the_cell": {"B": 4, "Ca": 7, "Mg": 6, "N": 26, "O": 32, "Si": 26}, "structure": {"method": "A learned potential's quench, last relaxed in r²SCAN+rVV10 by our DFT code.", "cubic_cell_side_angstrom": 10.701, "positions_angstrom": {"B": [[3.65, 6.84, 3.91], [8.95, 10.69, 7.09], [2.03, 9.69, 8.66], [10.31, 5.7, 10.51]], "Ca": [[10.31, 1.39, 4.09], [2.2, 9.67, 0.65], [3.7, 8.52, 7.03], [1.4, 3.58, 0.51], [5.81, 4.49, 8.94], [6.66, 9.91, 5.52], [6.1, 5.59, 5.69]], "Mg": [[2.2, 6.66, 1.62], [10.38, 0.58, 8.89], [7.35, 1.2, 9.71], [4.62, 1.98, 6.46], [4.69, 0.83, 1.15], [0.45, 9.78, 5.79]], "N": [[9.19, 4.14, 8.13], [9.74, 9.62, 7.65], [0.78, 5.83, 10.04], [3.01, 7.03, 10.52], [4.05, 7.32, 2.77], [1.25, 8.38, 8.79], [3.37, 9.65, 9.15], [3.01, 3.98, 9.34], [3.82, 2.4, 4.5], [9.31, 7.66, 3.91], [1.48, 0.96, 5.49], [8.48, 5.69, 5.72], [2.44, 2.93, 6.77], [1.5, 0.21, 8.15], [8.51, 1.12, 8.0], [9.21, 5.02, 0.27], [9.67, 4.96, 3.17], [5.6, 8.19, 0.53], [5.78, 1.8, 2.5], [5.63, 0.15, 10.01], [7.25, 6.03, 8.06], [6.53, 8.72, 3.2], [2.28, 5.97, 7.54], [7.24, 3.96, 1.77], [0.61, 5.84, 4.88], [10.37, 10.66, 0.2]], "O": [[6.41, 1.45, 5.75], [4.33, 1.79, 8.61], [0.09, 2.13, 1.94], [8.86, 0.04, 5.72], [9.91, 6.82, 7.78], [4.97, 6.92, 8.83], [10.02, 2.55, 10.2], [0.14, 9.92, 3.78], [0.93, 8.07, 2.04], [2.99, 1.66, 0.29], [9.13, 8.87, 1.88], [6.3, 3.61, 4.5], [5.09, 3.09, 0.13], [0.04, 2.19, 7.48], [1.1, 3.26, 4.22], [7.79, 9.9, 0.06], [1.62, 4.97, 2.3], [4.13, 9.86, 1.98], [1.65, 8.17, 5.94], [8.16, 2.02, 3.6], [4.63, 4.23, 2.55], [7.44, 3.15, 9.81], [4.6, 4.35, 7.06], [5.82, 7.8, 6.5], [8.7, 2.88, 5.82], [3.28, 6.33, 5.04], [7.76, 6.54, 2.03], [8.27, 1.49, 1.1], [4.83, 10.55, 7.12], [9.59, 8.14, 10.02], [5.39, 5.57, 0.33], [6.78, 8.73, 8.77]], "Si": [[5.13, 8.6, 2.2], [3.04, 4.31, 7.67], [6.35, 9.34, 10.22], [10.23, 8.27, 8.47], [4.51, 0.11, 8.71], [3.75, 2.62, 9.92], [7.38, 2.44, 5.0], [6.34, 7.38, 7.99], [9.58, 6.09, 4.58], [5.01, 2.92, 3.53], [0.66, 4.69, 3.56], [7.34, 2.28, 2.2], [8.9, 3.76, 9.77], [9.29, 9.39, 0.3], [1.93, 6.78, 9.2], [9.18, 2.59, 7.35], [9.91, 1.47, 0.81], [2.28, 2.43, 5.06], [1.48, 1.5, 7.1], [5.6, 4.23, 1.23], [8.75, 5.7, 7.38], [8.52, 5.1, 1.89], [4.67, 6.97, 10.46], [10.47, 8.6, 3.0], [7.95, 7.94, 2.85], [1.74, 6.56, 5.96]]}}, "density": {"method": "The volume that VASP's r²SCAN+rVV10 gave after the learned potential's quench.", "known_error": "It was 4% from the measured density (root mean square) in 45 oxide glasses and dense films.", "g_per_cm3": 2.81}, "thermal_conductivity": {"method": "Calculated by the harmonic theory of Allen and Feldman, in r²SCAN+rVV10 without spin, by our plane-wave PAW DFT code. That relaxed the cell's atoms again at its volume, to 0.003 eV/Å, and found its force constants by perturbation theory, at 500 eV and Γ. They were interpolated to 4×4×4 wavevectors, with the long-ranged forces of the Born charges. A mode's diffusivity sums its couplings to the others by the heat flux, and we gave that sum's delta function a Gaussian's standard deviation of 1.5 meV, which is four spacings of the lower half of the modes. The modes have Bose–Einstein statistics, and the structure is frozen at every temperature. Anharmonicity, the long free paths of sound waves, any electrons' heat and a film's interfaces are left out.", "known_error": "It usually reads low, and it failed its check on films. For about 55 bulk oxide glasses at room temperature, it gave a median 0.8 of the measured value, and 0.65 to 1.1 for eight in ten. About a quarter of those were measured as diffusivities, which we multiplied by our own heat capacities. For 19 oxide and nitride films the median was 0.8 too, but that range was 0.5 to 1.6, and it predicted the changes between one laboratory's films no better than assuming none. In–Zn and In–Ga–Zn oxides read 0.45 to 0.75, and no oxide of Hf or Zr could be checked. Other temperatures are nearly unchecked, and the cold values can be much lower still, as Si₃N₄'s was at 100 K.", "at_300_k_w_per_m_k": 1.06, "along_x_y_and_z_at_300_k_w_per_m_k": [1.05, 1.08, 1.03], "by_temperature_w_per_m_k": {"100 K": 0.476, "150 K": 0.699, "200 K": 0.858, "250 K": 0.972, "300 K": 1.06, "400 K": 1.17, "500 K": 1.23, "600 K": 1.27}}, "dielectric_response": {"method": "Perturbation theory in r²SCAN+rVV10 by our DFT code, on a shifted 2×2×2 mesh, with the ions' part from the harmonic modes at Γ. One soft mode can dominate that part in a cell.", "known_error": "These weren't themselves checked against measurements. In 356 oxide cells both constants were a median 2% above those of a method in VASP, whose static constant erred by about 25% against measured oxides. That one was 1.6 to 1.8 times too high for five of nine films with much La or Zr, and only 0.4 to 0.6 of the four highest measured constants, those of Nb₂O₅, SrTa₂O₆, LaLuO₃ and a bismuth borate.", "electronic_dielectric_constant": 3.2, "static_dielectric_constant": 8.86, "mean_born_charges_e": {"B": 1.76, "Ca": 2.41, "Mg": 2.0, "N": -2.22, "O": -1.91, "Si": 3.19}}, "notes_on_the_results": {"caution": ["In this cell, as last relaxed in r²SCAN+rVV10 by our DFT code, boron has only two neighbours within 2 Å at 2 of 4 sites. The learned potential's fast quench often leaves such atoms, which a real glass needn't have. In r²SCAN+rVV10, cells with them typically have a harmonic mode at 1,800 to 2,100 cm⁻¹, which cells without them lack."]}, "run_times": ["r²SCAN+rVV10 relaxation, perturbation theory with a field and Allen–Feldman sums in our DFT code (101 atoms): 464 s on 16 vCPUs (AMD EPYC)."]}